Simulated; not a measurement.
{"formula": "VO", "space_group": "Pmmn", "property": "band gap and magnetic moments under pressure", "method": {"name": "r²SCAN+U (U = 1 eV on V), from cells of slightly less and more volume with the shape and atoms relaxed, at 0 K", "program": "dft", "known_error": "In our tests of r²SCAN on nine mostly stiff crystals without moments, the gap's dE/d ln V was on average 1.0 eV from the measured one and its dE/dP 7 meV per GPa, though a soft crystal's error per GPa can be many times that, and those tests say nothing of a magnet's slopes."}, "notes": ["The remaining notes are on the crystal's structure and ground state.", "A non-collinear magnetic order, of which none was calculated, may be lower.", "In our tests on oxides, the gap in r²SCAN with a U missed measured ones by 0.5 eV on average, and was about as often too wide as too narrow.", "r²SCAN+U can choose the wrong magnetic order, or give one to a crystal that really has none."], "caution": "Some of these results are doubtful; see the notes after them.", "structure": {"origin_choice": 2, "cell": {"a": 3.149, "b": 4.299, "c": 2.958}, "sites": [["V", "2a", 0.25, 0.25, 0.2146], ["O", "2b", 0.25, 0.75, 0.2818]], "relaxed_in": "r²SCAN+U (U = 1 eV on V)", "starting_structure": "a calculated one from the Materials Project"}, "values": {"gap_slope_with_pressure_meV_per_GPa": null, "gap_slope_with_log_volume_eV": null, "least_direct_gap_slope_with_log_volume_eV": null, "log_moment_slope_with_log_volume": 0.37, "hydrostatic_bulk_modulus_GPa": 178}, "ground_state": {"method": "r²SCAN+U", "program": "dft", "energy_above_hull_meV_per_atom": 0, "band_gap_eV": 2.28, "magnetic_order": "antiferromagnetic"}, "notes_on_the_results": {"notes": ["With 2% less and more volume (steps of 0.02 in ln V), and the shape and atoms relaxed, in the same magnetic order, the pressure changes by +3.70 and −3.42 GPa, which is a bulk modulus of 178 GPa. Each 1% of volume changes a by 0.22%, b by 0.36% and c by 0.42%.", "The r²SCAN+U gap changes by +2 meV when squeezed and by −31 meV when stretched. Those make no single slope. The squeezed side alone gives a dE/d ln V of −0.12 eV and the stretched side −1.53, and neither counts as a result.", "The least direct gap changes by −19 meV when squeezed and by −27 meV when stretched. Those make no single slope. The squeezed side alone gives a dE/d ln V of 0.93 eV and the stretched side −1.36, and neither counts as a result.", "The integral of the spin density's size, which is 1.36 μB per atom, changes by −0.77% when squeezed and by +0.73% when stretched, so d ln m/d ln V is 0.37.", "The remaining notes are on the crystal's structure and ground state.", "The crystal's relaxation began in space group C2/m with 4 atoms in the primitive cell, and ended within 0.03 Å of the higher symmetry of space group Pmmn.", "The lowest calculated mixture of competing phases rests on the fitted energy of V, with which that metal's compounds are usually off by 0.1 eV for each of its atoms, and seldom by over 0.3. Alloys and other metal-rich compounds of V are left out in r²SCAN+U, and one of them might lower the mixture."]}, "run_times": {"this_property": ["r²SCAN+U relaxation in a fixed cell, 6 runs (16 atoms, 240 k-points, spin-polarised): from 8 s (1 step) to 19 s (5 steps) on 16 vCPUs (AMD EPYC), summing to 80 s.", "r²SCAN+U single point, 3 runs (8 atoms, spin-polarised): from 11 s to 12 s (both of those: 480 k-points) on 4 vCPUs (AMD EPYC), summing to 35 s.", "r²SCAN+U single point with band energies, 3 runs (8 atoms, spin-polarised): from 16 s (490 k-points, bands at 75 k-points) to 16 s (480 k-points, bands at 80 k-points) on 4 vCPUs (AMD EPYC), summing to 48 s.", "Together these used 27 vCPU-minutes."]}}